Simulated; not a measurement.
{"formula": "C16H14CdN6", "space_group": "P2_1/c", "property": "relaxed structure and formation energy", "method": {"name": "r²SCAN+rVV10", "program": "dft", "known_error": "On molecular and organic crystals with hydrogen in our tests, none with a Hubbard U, it put 14 formation energies 0.1 eV per atom below their measured enthalpies, and made volumes 5% too small, on average. Its competing phases and elements may have used any of our builds. Put on one zero, their energies agreed within 0.13 meV per atom in nine of ten, but about one magnetic run in fifty ended in another state."}, "notes": ["The hull is built from a list of measured and predicted phases of these elements, in the same method. Most of those were relaxed by a learned potential and then loosely by DFT, which in a few left the potential's cell as it was.", "The formation energy leaves out zero-point energy, which matters with so much hydrogen.", "An organic compound can lie far above the hull and still keep, since its bonds change only over high barriers.", "The groups are judged by their atoms' distances, and leave out bonds to metals.", "A label such as C1 counts that element's sites, in the structure's order.", "The formation energy is relative to hcp Cd, graphite, N₂ molecules and H₂ molecules.", "Our list of phases has no other structure of this formula, so none was compared.", "The gap in r²SCAN+rVV10 is typically 20 to 30% too narrow, by our tests."], "structure": {"cell": {"a": 9.044, "b": 7.949, "c": 10.109, "beta": 91.12}, "sites": [["Cd", "2a", 0, 0, 0], ["C", "4e", 0.0493, 0.1902, 0.7107], ["C", "4e", 0.2104, 0.6651, 0.0881], ["C", "4e", 0.2212, 0.2389, 0.3491], ["C", "4e", 0.2221, 0.1284, 0.2441], ["C", "4e", 0.3204, 0.5439, 0.0864], ["C", "4e", 0.3284, 0.6747, 0.435], ["C", "4e", 0.4409, 0.564, 0.0034], ["C", "4e", 0.4429, 0.7104, 0.9263], ["N", "4e", 0.111, 0.1455, 0.8274], ["N", "4e", 0.1119, 0.1743, 0.1561], ["N", "4e", 0.2129, 0.6956, 0.5141], ["H", "4e", 0.0426, 0.623, 0.8343], ["H", "4e", 0.1158, 0.6494, 0.1512], ["H", "4e", 0.2887, 0.2426, 0.4381], ["H", "4e", 0.2911, 0.0199, 0.227], ["H", "4e", 0.3084, 0.0656, 0.6488], ["H", "4e", 0.3274, 0.561, 0.3756], ["H", "4e", 0.4682, 0.2369, 0.641]], "relaxed_in": "r²SCAN+rVV10", "before_relaxation": {"source": "a measured one from the Crystallography Open Database", "space_group": "P2_1/c", "cell": {"a": 9.219, "b": 7.921, "c": 10.244, "beta": 90.03}, "sites": [["Cd", "2a", 0, 0, 0], ["C", "4e", 0.0466, 0.1939, 0.7138], ["C", "4e", 0.2118, 0.6636, 0.081], ["C", "4e", 0.2163, 0.2347, 0.344], ["C", "4e", 0.2177, 0.1284, 0.2394], ["C", "4e", 0.3211, 0.5444, 0.0817], ["C", "4e", 0.3306, 0.676, 0.434], ["C", "4e", 0.4408, 0.5647, 0.0028], ["C", "4e", 0.4445, 0.7108, 0.9279], ["N", "4e", 0.1067, 0.1502, 0.8281], ["N", "4e", 0.108, 0.173, 0.1554], ["N", "4e", 0.2138, 0.6965, 0.5093], ["H", "4e", 0.0317, 0.6362, 0.8222], ["H", "4e", 0.1317, 0.6449, 0.1342], ["H", "4e", 0.2795, 0.2299, 0.4147], ["H", "4e", 0.2825, 0.0399, 0.2269], ["H", "4e", 0.3139, 0.0498, 0.6355], ["H", "4e", 0.3358, 0.5795, 0.3825], ["H", "4e", 0.4767, 0.2324, 0.6263]]}}, "values": {"formation_energy_eV_per_atom": -0.008, "energy_above_hull_meV_per_atom": 181, "cohesive_energy_eV_per_atom": 5.04, "band_gap_eV": 2.12, "gap_is_direct": true, "least_direct_gap_eV": 2.12, "density_g_per_cm3": 1.84, "volume_Å3_per_atom": 9.82, "magnetic_order": "none", "covalent_groups_of_non_metals_per_formula_unit": {"C3H3N2": 2, "C10H8N2": 1}, "dimensions_of_bonding": 3, "is_polar": false, "nearest_neighbours_Å": {"C–H": 1.08, "C–N": 1.34, "C–C": 1.38, "Cd–N": 2.32}, "neighbours": {"Cd": "6 N (2 at 2.32, 2 at 2.34 and 2 at 2.48 Å) [CdN₆ octahedron]", "C1": "1 H at 1.08 Å and 2 N at 1.34 Å (N–C–N 114°)", "C2, C3, C4 and C6": "1 H at 1.08 Å, 1 N at 1.34 to 1.37 Å and 1 C at 1.38 to 1.39 Å (N–C–C 108 to 123°)", "C5 and C8": "1 H at 1.08 Å and 2 C at 1.38 to 1.40 Å (C–C–C 120°)", "C7": "3 C (2 at 1.40 and 1 at 1.48 Å)", "N1, N2 and N3": "2 C at 1.34 to 1.37 Å (105 to 117° apart) and 1 Cd at 2.32 to 2.48 Å", "H1, H2, H3, H4, H5, H6 and H7": "1 C at 1.08 Å"}, "lowest_mixture_of_other_formulas": [{"formula": "NH3", "space_group": "P2_13", "share_of_atoms": 0.432, "formation_energy_eV_per_atom": -0.365, "structure_is_from": "the Materials Project"}, {"formula": "C", "share_of_atoms": 0.405}, {"formula": "C3H6N6", "space_group": "P2_1/c", "share_of_atoms": 0.135, "formation_energy_eV_per_atom": -0.23}, {"formula": "Cd", "share_of_atoms": 0.027}], "energy_above_that_mixture_meV_per_atom": 181}, "measured": ["Measured at an unlisted temperature: a = 9.219 Å, b = 7.921 Å, c = 10.244 Å and β = 90.03° (Acta Crystallographica E, 2005; COD 2207657). The relaxed volume is 2.9% smaller. In the measured cell, the relaxed fractional coordinates put every atom but H within 0.08 Å of its measured place, and every H within 0.28 Å. A measured place of H is often rough, above all where it was found with X-rays, which hardly see H and put it too near the atom that it is bonded to."], "notes_on_the_results": {"notes": ["DFT reaches this structure both by itself and after a learned potential has taken the relaxation's first steps. No distortion of lower symmetry was looked for, except any that an order of spins or orbitals brings, so the crystal may be unstable against one.", "No moments survive from a start with parallel spins.", "The band gap is direct, at a point near k = (0.47, 0.2, 0). Here k is in the reciprocal axes of the conventional cell."]}, "run_times": {"relaxation_and_ground_state": ["The learned potential PET-MAD, first guess at the structure, which DFT may not use (74 atoms): 27 s on 4 vCPUs (AMD EPYC).", "r²SCAN+rVV10 single point, 3 runs (74 atoms): from 17 s (18 k-points, spin-polarised) to 21 s (54 k-points) on 16 vCPUs (AMD EPYC), summing to 56 s.", "r²SCAN+rVV10 relaxation, 2 runs (74 atoms, 9 steps): 23 s (12 k-points) and 27 s (18 k-points) on 16 vCPUs (AMD EPYC).", "r²SCAN+rVV10 single point with band energies, 3 runs (74 atoms, 18 k-points): from 16 s (bands at 25 k-points) to 36 s (bands at 60 k-points) on 16 vCPUs (AMD EPYC), summing to 75 s.", "Together these used 50 vCPU-minutes."]}}